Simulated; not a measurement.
{"formula": "NiAu3Sn6", "space_group": "P2_1/c", "property": "Bader charges", "method": {"name": "r²SCAN, with Bader's analysis of the density", "program": "our DFT code", "known_error": "In our tests on over 100 crystals, our DFT code's and VASP's mean charges of an element differed by 0.01 e in the median, and by about 0.3 e at most, in perchlorates, where our DFT code's match a calculation with all the electrons."}, "notes": ["Sites are numbered by element in the order of the structure's list, and are given only where an element's atoms differ by 0.05 e or more.", "A Bader charge is not an oxidation state: in a salt it's usually smaller, and in an alloy it also counts how the atoms share the space.", "Our own script averages the atoms' charges, and gives any maximum of the density on a bond between two like atoms of a non-metal or metalloid to those atoms.", "Electrons between the atoms, as in an electride, count as an atom's unless the density has a maximum there.", "The values leave out spin–orbit coupling.", "The remaining notes are on the crystal's structure and ground state.", "r²SCAN puts grey tin, the reference for Sn, about 0.1 eV per atom too far below white tin, the metal (against the real difference in Mehl et al., arXiv:2010.07168). So a metal's formation energy can be about 0.1 eV too high for each Sn atom, as our fit to measured intermetallics also finds, with a wide scatter. That changes its energy above the hull only where elemental Sn is a competing phase."], "values": {"mean_charges_e": {"Ni": -0.38, "Au": -0.83, "Sn": 0.48}, "charges_of_unlike_sites_e": {"Sn1": 0.5, "Sn2": 0.43, "Sn3": 0.5}, "mean_basin_volumes_Å3": {"Ni": 14.4, "Au": 24.4, "Sn": 22.7}}, "structure": {"cell": {"a": 7.132, "b": 6.531, "c": 11.731, "beta": 124.85}, "sites": [["Ni", "2a", 0, 0, 0], ["Au", "2d", 0.5, 0, 0.5], ["Au", "4e", 0.1948, 0.1756, 0.7137], ["Sn", "4e", 0.0875, 0.1684, 0.42], ["Sn", "4e", 0.243, 0.6316, 0.4081], ["Sn", "4e", 0.3919, 0.5559, 0.7328]], "relaxed_in": "r²SCAN", "starting_structure": "a calculated one from the Alexandria database"}, "ground_state": {"method": "r²SCAN", "program": "our DFT code", "energy_above_hull_meV_per_atom": 62, "magnetic_order": "none"}, "run_times": {"this_property": ["Our DFT code, r²SCAN single point with Bader charges (20 atoms, 200 k-points): 77 s on 16 vCPUs (Intel Xeon)."]}}